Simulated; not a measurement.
{"material": "amorphous Hf₅₂Al₄₈ oxynitride with 46% N", "family": "amorphous high-κ oxides", "design": {"base": "Al", "second": "Hf", "second_percent": 52, "third": null, "third_percent": 0, "fourth": null, "fourth_percent": 0, "nitrogen": 46}, "nominal_atomic_percent": {"Al": 19.75, "Hf": 21.39, "N": 27.08, "O": 31.79}, "method": "One cell of this glass, which learned potentials quenched from the melt and DFT then relaxed. One cell's values scatter about the glass's. Springs kept the hot anions from pairing. So fast a quench leaves more disorder than a real glass has, and the composition may really crystallise or unmix. VASP then calculated the cells in r²SCAN+rVV10 at one k-point, without spin. A cell counts as relaxed if no force is over 0.15 eV/Å. A learned potential proposes how the ions follow a strain or a field, and directions in which it slides are pinned. That can leave one cell's modulus a fifth too high. The moduli are Voigt's averages, an upper bound. Neighbours are counted within 1.32 times the cation's usual distance to its three nearest anions, and their means are over the cations. The mean bond length averages each kind of bond's median. The formation energy is from the elements' crystals and molecules, whose runs had their own cutoff and k-meshes, with no correction. The electrons' responses are plain r²SCAN's. The spectrum is of independent electrons on a finer mesh, with the empty bands raised by HSE06's shift. Tauc's line is fitted where α is 30,000 to 200,000 per cm, and no gap is given where it ends well below the cells' lowest transitions. The index is at 633 nm, from ε∞ in a finite field, with that spectrum's dispersion.", "check_against_measurements": {"summary": "Against measurements on dense films and bulk glasses of oxides and oxynitrides, this method's mean error, and its root-mean-square error in a change, were: density 1% low and 5% (45 cases); Young's modulus 18% low and 21% (29 cases); index 1% high and 3% (34 cases); dielectric constant κ 3% low and 37% (76 cases); Tauc gap 13% low and 23% (31 cases, and 1 with no value). Over amorphous materials of all sorts, they were 1% high and 2% for 50 bond lengths, and 1% high and 13% for 53 coordination numbers. No formation energy or thermal conductivity was compared.", "properties": {"density": {"bar": "met", "least_change_taken_as_resolved": "12%"}, "Young's modulus": {"bar": "missed, with an error in a change of 21% (23% among films), against a bar of 11% and 64% for predicting no change", "least_change_taken_as_resolved": "26%"}, "refractive index": {"bar": "missed, with an error in a change of 4.1% among films, against a bar of 3.5% and 19% for predicting no change", "least_change_taken_as_resolved": "7%"}, "dielectric constant κ": {"bar": "missed, with an error in a change of 37% (45% among films), against a bar of 15% and 90% for predicting no change", "least_change_taken_as_resolved": "57%"}, "Tauc gap": {"bar": "missed, with an error in a change of 23%, against a bar of 9% and 39% for predicting no change", "least_change_taken_as_resolved": "26%"}, "mean bond length": {"bar": "missed, with an error in a change of 2.7% among films, against a bar of 2% and 22% for predicting no change", "least_change_taken_as_resolved": "4%"}, "mean coordination number": {"bar": "missed, with an error in a change of 13% (15% among films), against a bar of 10% and 69% for predicting no change", "least_change_taken_as_resolved": "17%"}}}, "atoms_in_the_cell": {"Al": 20, "Hf": 22, "N": 28, "O": 32}, "density_g_per_cm3": 7.435, "youngs_modulus_gpa": 184.255, "mean_coordination": 5.143, "mean_bond_length_angstrom": 2.029, "formation_energy_ev_per_atom": -2.547, "static_dielectric_constant": 17.929, "refractive_index": 2.246, "tauc_gap_ev": 3.642, "bulk_modulus_gpa": 149.818, "shear_modulus_gpa": 71.14, "electronic_dielectric_constant": 4.805, "hse06_gap_between_levels_at_gamma_ev": 3.647, "failures": [], "structure_from_the_learned_potential": {"cubic_cell_side_angstrom": 10.639, "positions_angstrom": {"Al": [[3.206, 3.923, 8.657], [7.023, 8.363, 1.49], [10.578, 8.211, 4.547], [5.986, 1.11, 2.432], [3.492, 1.786, 6.966], [4.232, 9.649, 0.981], [8.608, 0.299, 1.177], [3.007, 4.71, 1.13], [1.812, 8.704, 9.645], [8.557, 5.209, 7.275], [1.32, 9.893, 6.597], [9.481, 8.51, 10.124], [6.119, 3.404, 7.545], [10.17, 7.821, 7.247], [5.416, 8.559, 4.033], [2.536, 7.292, 4.694], [7.173, 8.098, 6.468], [2.442, 6.531, 7.994], [2.502, 7.526, 2.014], [8.02, 6.601, 3.883]], "Hf": [[3.215, 0.049, 4.341], [5.846, 4.047, 0.372], [0.416, 3.441, 7.428], [8.734, 5.501, 1.347], [5.937, 0.775, 5.723], [0.14, 4.948, 4.525], [0.226, 5.628, 9.759], [4.062, 9.232, 7.225], [8.945, 0.048, 7.378], [8.336, 10.217, 4.195], [8.178, 3.051, 4.673], [5.106, 5.969, 6.399], [5.464, 5.846, 3.301], [0.387, 2.661, 1.664], [5.223, 7.147, 9.436], [3.309, 1.671, 1.498], [0.33, 1.471, 4.456], [0.981, 10.017, 1.842], [8.685, 2.511, 9.533], [5.89, 0.863, 9.441], [1.241, 0.951, 9.198], [3.085, 3.632, 4.311]], "N": [[4.648, 4.783, 4.82], [1.54, 1.283, 0.54], [1.656, 4.877, 8.316], [9.752, 0.075, 2.707], [5.738, 7.907, 7.645], [6.379, 7.135, 4.982], [2.092, 9.989, 8.241], [1.763, 0.94, 3.066], [7.183, 6.674, 2.178], [10.34, 9.348, 6.076], [10.034, 3.072, 3.48], [9.483, 4.398, 8.694], [9.468, 4.241, 5.986], [0.826, 7.389, 8.591], [2.247, 2.342, 8.186], [4.369, 0.085, 2.531], [2.426, 3.446, 2.309], [7.797, 0.708, 8.945], [2.592, 8.908, 0.792], [4.842, 9.701, 5.302], [4.028, 1.801, 5.111], [1.287, 8.334, 3.264], [7.457, 9.915, 6.125], [4.845, 0.534, 7.652], [7.031, 1.302, 3.926], [4.016, 7.472, 3.321], [10.189, 1.68, 8.236], [9.394, 6.771, 10.625]], "O": [[0.26, 9.537, 10.494], [9.213, 8.957, 8.433], [3.368, 7.92, 8.942], [8.334, 9.236, 0.653], [5.221, 2.61, 1.782], [7.369, 4.747, 3.954], [7.028, 2.454, 6.43], [2.075, 5.55, 4.189], [8.857, 8.175, 4.136], [6.304, 2.893, 9.261], [3.226, 6.836, 6.371], [9.621, 5.91, 3.194], [8.567, 6.969, 6.941], [4.401, 3.381, 7.364], [6.766, 4.994, 7.262], [9.247, 1.17, 5.449], [4.267, 0.464, 10.573], [0.318, 6.819, 5.623], [1.329, 3.292, 5.397], [4.166, 5.635, 8.424], [9.503, 1.685, 0.493], [2.103, 6.164, 0.87], [6.363, 5.73, 10.109], [5.56, 8.542, 0.414], [10.583, 4.357, 0.762], [7.814, 3.795, 0.658], [6.72, 9.307, 2.996], [6.904, 0.764, 0.954], [3.693, 3.724, 10.39], [1.726, 0.787, 5.846], [4.652, 5.232, 1.583], [2.492, 9.0, 5.618]]}}, "structure_relaxed_by_dft": {"cubic_cell_side_angstrom": 10.625, "positions_angstrom": {"Al": [[3.211, 3.905, 8.648], [7.001, 8.365, 1.47], [10.572, 8.207, 4.546], [5.972, 1.104, 2.426], [3.419, 1.757, 6.927], [4.203, 9.64, 0.97], [8.572, 0.292, 1.095], [2.988, 4.68, 1.135], [1.807, 8.695, 9.631], [8.549, 5.209, 7.265], [1.335, 9.888, 6.606], [9.466, 8.507, 10.082], [6.097, 3.381, 7.535], [10.174, 7.818, 7.228], [5.428, 8.545, 4.042], [2.525, 7.283, 4.692], [7.178, 8.095, 6.46], [2.455, 6.523, 7.994], [2.492, 7.507, 2.006], [8.01, 6.596, 3.879]], "Hf": [[3.231, 0.013, 4.314], [5.819, 4.018, 0.374], [0.403, 3.468, 7.438], [8.702, 5.498, 1.33], [5.937, 0.784, 5.715], [0.155, 4.954, 4.498], [0.271, 5.629, 9.787], [4.062, 9.209, 7.218], [8.928, 0.067, 7.35], [8.342, 10.21, 4.159], [8.17, 3.05, 4.663], [5.115, 5.943, 6.403], [5.462, 5.853, 3.28], [0.331, 2.615, 1.68], [5.217, 7.132, 9.44], [3.282, 1.662, 1.52], [0.405, 1.542, 4.546], [0.928, 9.976, 1.843], [8.646, 2.54, 9.508], [5.876, 0.838, 9.434], [1.225, 0.948, 9.201], [3.121, 3.632, 4.307]], "N": [[4.684, 4.776, 4.811], [1.521, 1.259, 0.575], [1.668, 4.877, 8.333], [9.699, 0.061, 2.615], [5.751, 7.9, 7.653], [6.381, 7.124, 4.982], [2.1, 9.977, 8.248], [1.719, 0.905, 3.105], [7.17, 6.679, 2.17], [10.343, 9.364, 6.055], [10.035, 3.073, 3.511], [9.49, 4.414, 8.686], [9.47, 4.248, 5.972], [0.83, 7.39, 8.576], [2.234, 2.345, 8.208], [4.363, 0.072, 2.524], [2.389, 3.427, 2.322], [7.795, 0.72, 8.934], [2.568, 8.886, 0.783], [4.843, 9.681, 5.312], [4.032, 1.793, 5.069], [1.285, 8.31, 3.256], [7.455, 9.904, 6.093], [4.817, 0.53, 7.637], [7.021, 1.301, 3.924], [4.007, 7.48, 3.327], [10.171, 1.703, 8.208], [9.415, 6.777, 10.622]], "O": [[0.251, 9.541, 10.461], [9.206, 8.959, 8.394], [3.37, 7.903, 8.942], [8.28, 9.222, 0.581], [5.202, 2.617, 1.816], [7.364, 4.738, 3.927], [7.05, 2.437, 6.442], [2.096, 5.548, 4.179], [8.851, 8.161, 4.145], [6.27, 2.869, 9.253], [3.242, 6.834, 6.367], [9.602, 5.902, 3.181], [8.576, 6.965, 6.916], [4.379, 3.369, 7.33], [6.763, 4.969, 7.268], [9.26, 1.158, 5.406], [4.23, 0.482, 10.56], [0.349, 6.82, 5.613], [1.353, 3.305, 5.417], [4.171, 5.617, 8.427], [9.482, 1.683, 0.453], [2.073, 6.133, 0.859], [6.362, 5.726, 10.144], [5.535, 8.552, 0.396], [10.541, 4.325, 0.763], [7.795, 3.773, 0.648], [6.72, 9.298, 2.987], [6.867, 0.777, 0.924], [3.689, 3.696, 10.388], [1.823, 0.811, 5.92], [4.619, 5.225, 1.586], [2.479, 8.988, 5.602]]}}, "run_times": ["melt and quench on the learned potential PET-MAD-S 1.6 (with VASP's single points, to correct its pressure), 6 runs (97 to 102 atoms): 4,042 to 6,202 s each on 4 vCPUs (AMD EPYC, Intel Xeon).", "r²SCAN+rVV10 relaxation in VASP, 6 runs (97 to 102 atoms): 295 to 486 s each on 16 vCPUs (AMD EPYC, Intel Xeon).", "r²SCAN response to a field in VASP, 4 runs (100 to 102 atoms): 1,163 to 2,025 s each on 16 vCPUs (AMD EPYC).", "r²SCAN+rVV10 force constants in VASP, 4 runs (100 to 102 atoms): 385 to 533 s each on 16 vCPUs (AMD EPYC, Intel Xeon).", "r²SCAN+rVV10 elastic constants in VASP, 6 runs (97 to 102 atoms): 864 to 1,781 s each on 16 vCPUs (AMD EPYC).", "HSE06 levels in VASP, 4 runs (100 to 102 atoms): 156 to 198 s each on 16 vCPUs (AMD EPYC, Intel Xeon).", "r²SCAN optical spectrum in VASP, 4 runs (100 to 102 atoms): 335 to 893 s each on 16 vCPUs (AMD EPYC, Intel Xeon)."]}